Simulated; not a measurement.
{"formula": "WMo3Se4S4", "space_group": "P3m1", "property": "Seebeck coefficient against doping and temperature", "of": {"carriers": "electrons"}, "method": {"name": "Boltzmann equation at a constant relaxation time, on r²SCAN's bands with spin–orbit coupling and without rVV10", "program": "The DFT code and BoltzTraP2 26.3.1", "known_error": "In our tests on 18 doped crystals with gaps under 1 eV in r²SCAN, it missed 76 measured coefficients by 24 μV/K in the median, and nine in ten by under 100. Our checks add no k-points between the lines that a note describes, so a value can occasionally be off by several times what they show, above all where many bands cross near an edge, as in a supercell."}, "notes": ["The undoped values hang on the gap, and the coefficient above all on the assumption that electrons and holes have the same relaxation time. At 300 K they hold only for a perfect crystal, since a real one's defects can outnumber so few carriers.", "Each mass is that of one parabolic band with as many electrons and the same conductivity or Seebeck coefficient. Those are of the electrons alone, and count the undoped crystal's own among them.", "While one sign of carrier conducts, the coefficient depends on how the relaxation time changes with energy, and not on its length. The second set of values has scattering in proportion to the density of states, which in doped crystals missed measurements by more, nearly always falling short, and sometimes had the wrong sign.", "Doping only moves the Fermi level in the static crystal's bands, which is crude at 10²¹ per cm³. Phonon drag and polarons are left out, and whether the crystal can be so doped or so heated isn't calculated."], "caution": "Some of these results are doubtful; see the notes after them.", "structure": {"cell": {"a": 3.235, "c": 25.587}, "sites": [["W", "1a", 0, 0, 0], ["Mo", "1a", 0, 0, 0.4911], ["Mo", "1b", "1/3", "2/3", 0.2416], ["Mo", "1b", "1/3", "2/3", 0.7497], ["Se", "1a", 0, 0, 0.6839], ["Se", "1a", 0, 0, 0.8154], ["Se", "1b", "1/3", "2/3", 0.4254], ["Se", "1b", "1/3", "2/3", 0.5569], ["S", "1a", 0, 0, 0.1815], ["S", "1a", 0, 0, 0.3017], ["S", "1b", "1/3", "2/3", 0.0602], ["S", "1b", "1/3", "2/3", 0.9397]], "relaxed_in": "r²SCAN+rVV10", "starting_structure": "a calculated one from the Alexandria database"}, "values": {"net_doping_per_cm3": [1e+18, 1e+19, 1e+20, 1e+21], "seebeck_coefficient_microvolt_per_K": {"300 K": [-474, -276, -88, -44], "600 K": [-499, -338, -146, -72], "900 K": [-145, -341, -197, -95]}, "seebeck_coefficient_with_scattering_by_density_of_states_microvolt_per_K": {"300 K": [-467, -269, -79, 32], "600 K": [-487, -322, -124, 30], "900 K": [-225, -322, -154, 16]}, "seebeck_coefficient_by_axis_microvolt_per_K": {"a": {"300 K": [-474, -276, -88, -42], "600 K": [-502, -338, -146, -69], "900 K": [-164, -343, -196, -92]}, "c": {"300 K": [null, null, null, null], "600 K": [726, null, null, null], "900 K": [526, null, null, null]}}, "conductivity_over_relaxation_time_1e18_per_ohm_m_s": {"300 K": [0.044, 0.44, 4.1, 27], "600 K": [0.043, 0.4, 3.8, 25], "900 K": [0.17, 0.4, 3.4, 23]}, "conductivity_over_relaxation_time_by_axis_1e18_per_ohm_m_s": {"a": {"300 K": [0.066, 0.66, 6.1, 39], "600 K": [0.064, 0.6, 5.7, 37], "900 K": [0.25, 0.6, 5.1, 34]}, "c": {"300 K": [null, null, null, null], "600 K": [0.00026, null, null, null], "900 K": [0.014, null, null, null]}}, "undoped_seebeck_coefficient_microvolt_per_K": {"300 K": -243, "600 K": -115, "900 K": -68}, "undoped_seebeck_coefficient_with_scattering_by_density_of_states_microvolt_per_K": {"300 K": -102, "600 K": -160, "900 K": -170}, "undoped_seebeck_coefficient_by_axis_microvolt_per_K": {"a": {"300 K": -290, "600 K": -141, "900 K": -89}, "c": {"300 K": 1131, "600 K": 725, "900 K": 532}}, "undoped_conductivity_over_relaxation_time_1e18_per_ohm_m_s": {"300 K": 1.8e-05, "600 K": 0.014, "900 K": 0.16}, "undoped_conductivity_over_relaxation_time_by_axis_1e18_per_ohm_m_s": {"a": {"300 K": 2.7e-05, "600 K": 0.02, "900 K": 0.23}, "c": {"300 K": 1.8e-06, "600 K": 0.0013, "900 K": 0.016}}, "undoped_carriers_of_each_sign_per_cm3": {"300 K": 250000000000000.0, "600 K": 2e+17, "900 K": 2.6e+18}, "fermi_level_above_the_conduction_band_bottom_eV": {"300 K": [-0.09, -0.03, 0.07, 0.41], "600 K": [-0.22, -0.1, 0.05, 0.39], "900 K": [-0.28, -0.18, 0.02, 0.35]}, "conductivity_mass_in_electron_masses": {"300 K": [0.64, 0.64, 0.69, 1.1], "600 K": [0.7, 0.7, 0.75, 1.1], "900 K": [0.78, 0.78, 0.82, 1.2]}, "seebeck_mass_in_electron_masses": {"300 K": [0.86, 0.84, 0.67, 1.5], "600 K": [0.7, 0.69, 0.63, 1.2], "900 K": [0.68, 0.68, 0.67, 1.1]}, "highest_power_factor_over_relaxation_time_1e10_W_per_m_K2_s": {"300 K": 5.2, "600 K": 13, "900 K": 21}, "doping_at_that_power_factor_per_cm3": {"300 K": 1e+21, "600 K": 1e+21, "900 K": 1e+21}, "seebeck_coefficient_at_that_power_factor_microvolt_per_K": {"300 K": -44, "600 K": -72, "900 K": -95}, "with_a_coefficient_of_at_least_100_microvolt_per_K": {"highest_power_factor_over_relaxation_time_1e10_W_per_m_K2_s": {"300 K": 4.3, "600 K": 8.2, "900 K": 20}, "doping_at_that_power_factor_per_cm3": {"300 K": 3e+19, "600 K": 7e+19, "900 K": 8e+20}, "seebeck_coefficient_at_that_power_factor_microvolt_per_K": {"300 K": -172, "600 K": -170, "900 K": -100}}, "gap_of_these_bands_eV": 0.6}, "ground_state": {"method": "r²SCAN+rVV10", "program": "dft", "energy_above_hull_meV_per_atom": 14, "magnetic_order": "none"}, "notes_on_the_results": {"notes": ["The undoped crystal's own electrons and holes change the coefficient by 10 μV/K or more up to 10¹⁸ per cm³ at 600 K and up to 10¹⁹ at 900 K, and the second set's often at heavier doping and lower temperature too. Those values hang on the gap, and on giving electrons and holes the same relaxation time. r²SCAN usually makes a gap too narrow. HSE06 gives these bands a gap of 0.90 eV.", "The bands have a gap of 0.60 eV, against a gap of 0.61 eV without spin–orbit coupling.", "The sums count the calculated bands' states within 1.2 eV of the band edges, with BoltzTraP2's limit on the Fermi function's argument (fd._FD_XMAX) set to 60. For the second set, our script finds the mean squared velocity at each energy in bins of 0.005 meV, on up to eight randomly shifted k-meshes.", "BoltzTraP2 interpolated the bands from 516 k-points that symmetry leaves distinct, and misses further points near the edges by about 1 meV. The crystal's lattice planes lie up to 25.6 Å apart, so each k-point near a band edge was put on a line of 16 across the zone, at right angles to those planes. As a check, the sums were repeated with lines of half as many, and with a Fourier series that is smoother from one line to the next, each time with other random shifts. That changes the given tables of Seebeck coefficients and conductivities by 5% or less, with a coefficient's size taken as at least 86 μV/K and at most 500. Any that it changes by over 5%, or doesn't give, is null, as is an axis's coefficient wherever its conductivity is. So is any mass or power factor that rests on one, or itself changes by over 10%, or whose best doping isn't settled.", "The values without an axis are for grains of all orientations side by side. It can conduct under 5% as well along c as it does at best, so the coefficient there is of little use, and a few carriers of the other sign can set it.", "The highest power factor is sought among the dopings of 10¹⁷ to 10²¹ per cm³ that give the coefficient the carriers' own sign, and leave the Fermi level within 0.5 eV of the gap. At 300, 600 and 900 K it is still rising at one of those limits. At 300, 600 and 900 K its coefficient is under 100 μV/K in size, so the carriers' own conduction of heat would leave a poor thermoelectric.", "The remaining notes are on the crystal's structure and ground state.", "At its size, the gap in r²SCAN+rVV10 is typically 20 to 40% too narrow, by our tests, and can be under half the real one."]}, "run_times": {"this_property": ["r²SCAN single point, 2 runs (12 atoms): 10 s (49 k-points) and 20 s (225 k-points) on 4 vCPUs (AMD EPYC).", "r²SCAN single point with band energies (12 atoms, 144 k-points, bands at 122 k-points): 16 s on 16 vCPUs (AMD EPYC).", "r²SCAN single point with band energies, 2 runs (12 atoms, 144 k-points): 20 s (bands at 21 k-points) and 25 s (bands at 38 k-points) on 4 vCPUs (AMD EPYC).", "r²SCAN+SOC single point with band energies, 3 runs (12 atoms, 144 k-points): from 20 s (bands at 5 k-points) to 37 s (bands at 56 k-points) on 16 vCPUs (AMD EPYC), summing to 90 s.", "r²SCAN+SOC single point with band energies, 2 runs (12 atoms, 144 k-points, bands at 233 k-points): 3.3 to 3.6 min each on 16 vCPUs (Intel Xeon).", "BoltzTraP2, band interpolation and Boltzmann transport, 3 runs (12 atoms, 20 bands): from 31 s (264 irreducible k-points) to 2.1 min (516 irreducible k-points) on 4 vCPUs (AMD EPYC), summing to 4.3 min.", "Together these used 2.7 vCPU-hours."]}}